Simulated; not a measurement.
{"formula": "KTlF4", "space_group": "P3_1", "property": "Bader charges", "method": {"name": "r²SCAN, with Bader's analysis of the density", "program": "our DFT code", "known_error": "In our tests on over 100 crystals, our DFT code's and VASP's mean charges of an element differed by 0.01 e in the median, and by about 0.3 e at most, in perchlorates, where our DFT code's match a calculation with all the electrons."}, "notes": ["A Bader charge is not an oxidation state: in a salt it's usually smaller, and in an alloy it also counts how the atoms share the space.", "Our own script averages the atoms' charges, and gives any maximum of the density on a bond between two like atoms of a non-metal or metalloid to those atoms.", "The values leave out spin–orbit coupling.", "The remaining notes are on the crystal's structure and ground state.", "The gap of a halide in r²SCAN is typically 25 to 35% too narrow, by our tests."], "values": {"mean_charges_e": {"K": 0.9, "Tl": 1.97, "F": -0.72}, "mean_basin_volumes_Å3": {"K": 19.1, "Tl": 14.6, "F": 15.3}}, "structure": {"cell": {"a": 8.067, "c": 10.193}, "sites": [["K", "3a", 0.0103, 0.1774, 0], ["K", "3a", 0.4999, 0.1488, 0.9761], ["Tl", "3a", 0.1533, 0.494, 0.6491], ["Tl", "3a", 0.3414, 0.3097, 0.319], ["F", "3a", 0.005, 0.6138, 0.7615], ["F", "3a", 0.0547, 0.1909, 0.2593], ["F", "3a", 0.077, 0.7316, 0.1989], ["F", "3a", 0.1296, 0.639, 0.4607], ["F", "3a", 0.2176, 0.0122, 0.4141], ["F", "3a", 0.2111, 0.6016, 0.9804], ["F", "3a", 0.4635, 0.1418, 0.2284], ["F", "3a", 0.5351, 0.1602, 0.7224]], "relaxed_in": "r²SCAN", "starting_structure": "a calculated one from the Materials Project"}, "ground_state": {"method": "r²SCAN", "program": "our DFT code", "energy_above_hull_meV_per_atom": 0, "magnetic_order": "none"}, "run_times": {"this_property": ["Our DFT code, r²SCAN single point with Bader charges (36 atoms, 81 k-points): 31 s on 16 vCPUs (AMD EPYC)."]}}